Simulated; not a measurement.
{"formula": "Cu2SnS2", "space_group": "Pm", "property": "refractive index and optical absorption", "method": {"name": "r²SCAN by independent particles, moved to HSE06's gap, without excitons, local fields, phonons or spin–orbit coupling", "program": "dft", "known_error": "In our tests on 54 crystals with direct gaps over 1.2 eV, it missed the refractive index measured below the gap by 3% on average, while Abbe numbers were about a quarter too high, and absorption near the edge was often only half the measured."}, "notes": ["The onsets share the error of HSE06's gap. In our tests on 80 compounds of Cu or Ag, HSE06 missed the measured gap by 0.35 eV on average, and was usually too narrow.", "The remaining notes are on the crystal's structure and ground state.", "r²SCAN puts Cu's and Ag's filled d levels too high, so such a compound's gap is typically 0.6 to 1.1 eV too narrow, and can close."], "caution": "Some of these results are doubtful; see the notes after them.", "structure": {"cell": {"a": 4.289, "b": 3.869, "c": 6.351, "beta": 109.23}, "sites": [["Cu", "1a", 0, 0, 0], ["Cu", "1b", 0.359, 0.5, 0.9006], ["Sn", "1a", 0.6546, 0, 0.4091], ["S", "1a", 0.4754, 0, 0.7646], ["S", "1b", 0.2089, 0.5, 0.2111]], "relaxed_in": "r²SCAN", "starting_structure": "a calculated one from the Alexandria database"}, "values": {"refractive_index_at_long_wavelengths": 3.17, "electronic_permittivity": 10.0, "refractive_index_at_589_nm": 3.78, "refractive_index_at_589_nm_by_polarisation": {"at 42° from a": 3.71, "along b": 3.75, "at 23° from c": 3.89}, "birefringence_at_long_wavelengths": 0.173, "birefringence_at_589_nm": 0.178, "abbe_number": null, "onset_of_direct_absorption_at_1_per_μm_eV": 1.52, "onset_above_band_gap_eV": 0.31, "onset_of_direct_absorption_at_10_per_μm_eV": 2.22, "direct_absorption_at_589_nm_per_μm": 7.6, "efficiency_of_an_ideal_solar_cell_0.5_μm_thick_by_direct_absorption_percent": 23.9}, "ground_state": {"method": "r²SCAN", "program": "dft", "energy_above_hull_meV_per_atom": 108, "magnetic_order": "none"}, "notes_on_the_results": {"notes": ["Every transition is moved up by 0.67 eV, which makes the least direct gap 1.38 eV, as in HSE06. The band gap in HSE06 is 1.21 eV, and without phonons nothing is absorbed between the two.", "The transition across r²SCAN's least direct gap, at Γ, is weak: its Kane energy 2|p|²/m is 0.19 eV, as a mean over polarisations. The first transition at that point whose mean Kane energy is 1 eV or more lies 1.06 eV higher.", "Some polarisation reaches 1 per μm at 1.40 eV, and at 1.87 eV all of them do, a spread of 0.47 eV. The first polarisation lies along b and the last nearly perpendicular to the ab plane, 90° apart.", "Up to 8 eV, the mean ε₂, smoothed by 0.1 eV, has peaks of 16 at 3.0 eV and 8.5 at 6.8 eV.", "Light of 589 nm lies above the direct gap, so the index there is the real part of a complex one, which we haven't tested and which can change fast with the wavelength. The mean index rises by 0.2991 from 656 to 486 nm, for an Abbe number of 9.3, which doesn't count, since the crystal absorbs at or near those wavelengths.", "Sunlight (AM1.5G) offers 39.5 mA/cm² above the band gap of 1.21 eV, of which a film 500 nm thick on a mirror, with no reflection at its front, absorbs 28.6 by direct transitions. With only the radiative loss of a perfect absorber with that gap, a film's efficiency would be 23.9%."]}, "run_times": {"this_property": ["HSE06 single point with band energies (5 atoms, 150 k-points, bands at 9 k-points): 17 s on 16 vCPUs (AMD EPYC).", "r²SCAN single point with independent-particle optics (5 atoms, 324 k-points, 52 bands, k·p interpolation between the k-points): 27 s on 4 vCPUs (AMD EPYC).", "r²SCAN single point with independent-particle optics (5 atoms, 324 k-points, 1 k-point for the optics, 8 empty bands): 21 s on 4 vCPUs (AMD EPYC).", "Together these used 7.7 vCPU-minutes."]}}